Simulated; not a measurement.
{"formula": "Sr4CuAgN2", "space_group": "Amm2", "property": "electric field gradients and quadrupole couplings", "method": {"name": "r²SCAN", "program": "dft", "known_error": "In our tests on 74 crystals, 83 quadrupole couplings of various elements lay typically 10% from the measured ones, and within 25% four times in five, though small ones can be far off."}, "notes": ["The gradients are for atoms at rest. Vzz is the tensor's principal value of largest size. A coupling is the size of eQVzz/h, for the isotope's tabulated quadrupole moment Q (Stone, IAEA, INDC(NDS)-0833, 2021). A site's number counts its element's sites in the structure's order."], "caution": "The crystal's structure or ground state is in some doubt; see the notes after the results.", "structure": {"cell": {"a": 5.181, "b": 3.794, "c": 19.274}, "sites": [["Sr", "2a", 0, 0, 0], ["Sr", "2a", 0, 0, 0.1832], ["Sr", "2b", 0.5, 0, 0.3878], ["Sr", "2b", 0.5, 0, 0.5703], ["Cu", "2a", 0, 0, 0.8149], ["Ag", "2b", 0.5, 0, 0.7537], ["N", "2a", 0, 0, 0.593], ["N", "2b", 0.5, 0, 0.9771]], "relaxed_in": "r²SCAN", "starting_structure": "a calculated one from the Open Quantum Materials Database"}, "values": {"sites": {"Sr1": {"Vzz_1e21_V_per_m2": -11.7, "asymmetry": 0.25, "isotope": "87Sr", "quadrupole_coupling_size_MHz": 85.9, "highest_NQR_line_MHz": 14.3}, "Sr2": {"Vzz_1e21_V_per_m2": 10.1, "asymmetry": 0.38, "isotope": "87Sr", "quadrupole_coupling_size_MHz": 74.3, "highest_NQR_line_MHz": 12.2}, "Sr3": {"Vzz_1e21_V_per_m2": 11.1, "asymmetry": 0.33, "isotope": "87Sr", "quadrupole_coupling_size_MHz": 81.7, "highest_NQR_line_MHz": 13.5}, "Sr4": {"Vzz_1e21_V_per_m2": -11.6, "asymmetry": 0.28, "isotope": "87Sr", "quadrupole_coupling_size_MHz": 85.5, "highest_NQR_line_MHz": 14.2}, "Cu": {"Vzz_1e21_V_per_m2": -2.95, "asymmetry": 0.48, "Vzz_axis": "along a", "isotope": "63Cu", "quadrupole_coupling_size_MHz": 15.7, "highest_NQR_line_MHz": 8.14}, "Ag": {"Vzz_1e21_V_per_m2": -6.27, "asymmetry": 0.75}, "N1": {"Vzz_1e21_V_per_m2": -0.58, "asymmetry": 0.51, "isotope": "14N", "quadrupole_coupling_size_MHz": 0.286, "highest_NQR_line_MHz": 0.251}, "N2": {"Vzz_1e21_V_per_m2": -0.57, "asymmetry": 0.36, "isotope": "14N", "quadrupole_coupling_size_MHz": 0.283, "highest_NQR_line_MHz": 0.238}}}, "ground_state": {"method": "r²SCAN", "program": "dft", "energy_above_hull_meV_per_atom": 104, "magnetic_order": "none"}, "notes_on_the_results": {"notes": ["By Löwdin's projections, Cu's d orbitals hold 9.85 electrons, and dxy + dx²−y² − (dxz + dyz)/2 − dz² is +0.01, with z along the axis of Vzz. These counts move charge from anions to cations, so they compare only between sites with like neighbours, and to about 0.03 electron. A positive imbalance makes Vzz more positive, but uneven p orbitals, which aren't counted, often outweigh it.", "At Sr1, Sr2, Sr3, Sr4, Ag, N1 and N2, a coarser mesh of k-points may change the gradient by up to a quarter, or by 0.04 × 10²¹ V/m² where it is small.", "The remaining notes are on the crystal's structure and ground state.", "The ground state's bands, in r²SCAN, touch or overlap only slightly, and that functional can close a real gap."]}, "run_times": {"this_property": ["r²SCAN single point with electric field gradients, 2 runs (8 atoms): 28 s (1,980 k-points) and 31 s (960 k-points) on 16 vCPUs (AMD EPYC).", "r²SCAN single point (8 atoms, 450 k-points): 58 s on 4 vCPUs (AMD EPYC).", "Together these used 20 vCPU-minutes."]}}